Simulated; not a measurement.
{"formula": "Sr2SnO2Se2", "space_group": "C2/m", "property": "Seebeck coefficient against doping and temperature", "of": {"carriers": "holes"}, "method": {"name": "Boltzmann equation at a constant relaxation time, on r²SCAN's bands with spin–orbit coupling", "program": "The DFT code and BoltzTraP2 26.3.1", "known_error": "In our only tests with gaps over 1 eV in r²SCAN, on three oxides and TiCoSb, whose gaps reach 2.2 eV, it fell short of all 14 measured coefficients, typically by a third."}, "notes": ["BoltzTraP2 interpolated the bands from 592 k-points that symmetry leaves distinct, and misses further points near the edges by about 1 meV.", "Each mass is that of one parabolic band with as many holes and the same conductivity or Seebeck coefficient.", "While one sign of carrier conducts, the coefficient depends on how the relaxation time changes with energy, and not on its length. The second set of values has scattering in proportion to the density of states, which in doped crystals missed measurements by more, nearly always falling short, and sometimes had the wrong sign.", "The highest power factor is sought among the dopings of 10¹⁷ to 10²¹ per cm³ that give the coefficient the carriers' own sign, and leave the Fermi level within 0.5 eV of the gap.", "Doping only moves the Fermi level in the static crystal's bands, which is crude at 10²¹ per cm³. Phonon drag and polarons are left out, and whether the crystal can be so doped or so heated isn't calculated.", "The remaining notes are on the crystal's structure and ground state.", "The gap in r²SCAN is typically 20 to 30% too narrow, by our tests."], "caution": "Some of these results are doubtful; see the notes after them.", "values": {"net_doping_per_cm3": [1e+18, 1e+19, 1e+20, 1e+21], "seebeck_coefficient_microvolt_per_K": {"300 K": [624, 425, 230, 74], "600 K": [705, 507, 310, 132], "900 K": [754, 556, 359, 170]}, "seebeck_coefficient_with_scattering_by_density_of_states_microvolt_per_K": {"300 K": [592, 394, 202, 27], "600 K": [657, 459, 261, 71], "900 K": [699, 501, 303, 110]}, "seebeck_coefficient_by_axis_microvolt_per_K": {"best conducting": {"300 K": [622, 423, 227, 62], "600 K": [694, 496, 298, 116], "900 K": [738, 539, 342, 151]}, "second": {"300 K": [634, 436, 243, 114], "600 K": [745, 547, 351, 171], "900 K": [797, 599, 401, 209]}, "third": {"300 K": [627, 430, 237, 102], "600 K": [746, 548, 353, 182], "900 K": [808, 610, 413, 223]}}, "conductivity_over_relaxation_time_1e18_per_ohm_m_s": {"300 K": [0.028, 0.28, 2.8, 25], "600 K": [0.025, 0.25, 2.5, 22], "900 K": [0.021, 0.21, 2.0, 18]}, "conductivity_over_relaxation_time_by_axis_1e18_per_ohm_m_s": {"best conducting": {"300 K": [0.069, 0.69, 6.9, 58], "600 K": [0.058, 0.58, 5.7, 47], "900 K": [0.045, 0.45, 4.4, 37]}, "second": {"300 K": [0.013, 0.13, 1.3, 15], "600 K": [0.014, 0.14, 1.4, 15], "900 K": [0.014, 0.14, 1.4, 14]}, "third": {"300 K": [0.0028, 0.028, 0.27, 2.9], "600 K": [0.0029, 0.029, 0.29, 3.1], "900 K": [0.003, 0.03, 0.3, 3.0]}}, "fermi_level_below_the_valence_band_top_eV": {"300 K": [-0.13, -0.07, 0.0, 0.12], "600 K": [-0.31, -0.19, -0.06, 0.1], "900 K": [-0.51, -0.33, -0.15, 0.05]}, "conductivity_mass_in_electron_masses": {"300 K": [1.0, 1.0, 1.0, 1.1], "600 K": [1.1, 1.1, 1.1, 1.3], "900 K": [1.4, 1.4, 1.4, 1.6]}, "seebeck_mass_in_electron_masses": {"300 K": [2.7, 2.7, 2.7, 2.6], "600 K": [2.6, 2.6, 2.6, 2.5], "900 K": [2.5, 2.5, 2.5, 2.5]}, "highest_power_factor_over_relaxation_time_1e10_W_per_m_K2_s": {"300 K": 17, "600 K": 39, "900 K": 52}, "doping_at_that_power_factor_per_cm3": {"300 K": 3e+20, "600 K": 7e+20, "900 K": 9e+20}, "seebeck_coefficient_at_that_power_factor_microvolt_per_K": {"300 K": 156, "600 K": 158, "900 K": 176}, "gap_of_these_bands_eV": 2.29}, "structure": {"cell": {"a": 12.192, "b": 3.949, "c": 7.311, "beta": 121.05}, "sites": [["Sr", "4i", 0.1924, 0, 0.7427], ["Sn", "2a", 0, 0, 0], ["O", "4i", 0.1818, 0, 0.0746], ["Se", "4i", 0.4458, 0, 0.6969]], "relaxed_in": "r²SCAN", "starting_structure": "a calculated one from the Alexandria database"}, "ground_state": {"method": "r²SCAN", "program": "dft", "energy_above_hull_meV_per_atom": 62, "magnetic_order": "none"}, "notes_on_the_results": {"notes": ["The bands have a gap of 2.29 eV, against a gap of 2.30 eV without spin–orbit coupling.", "Within 0.3 eV of their top, the valence bands have maxima at a point near k = (0, 0.43, 0) (2 valleys), at the zone-boundary point k = (1, 0, 0) (one valley, 0.11 eV lower) and at Γ (one valley, 0.27 eV lower). Here k is in the reciprocal axes of the conventional cell. Valleys with a barrier of under 15 meV between them count as one.", "The values without an axis are for grains of all orientations side by side. In so low a symmetry the axes are the conductivity's principal ones, which are found anew at each doping and temperature. It can conduct under 5% as well along the third as it does at best, so the coefficient there is of little use."]}, "run_times": {"this_property": ["r²SCAN+SOC single point with band energies, 3 runs (7 atoms, 72 k-points): from 14 s (bands at 85 k-points) to 43 s (bands at 277 k-points) on 16 vCPUs (Intel Xeon), summing to 83 s.", "BoltzTraP2, band interpolation and Boltzmann transport (7 atoms, 6 bands, 592 irreducible k-points): 8 s on 4 vCPUs (Intel Xeon).", "BoltzTraP2, band interpolation and search for valleys (7 atoms, 6 bands, 592 irreducible k-points): 7 s on 4 vCPUs (Intel Xeon).", "Together these used 23 vCPU-minutes."]}}